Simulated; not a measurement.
{"formula": "AgCoS2", "space_group": "P6_3/mmc", "property": "lattice thermal conductivity", "of": {"temperature_K": 300}, "method": {"name": "the phonons' Boltzmann equation with three-phonon, four-phonon and isotope scattering, and wave-like tunnelling between branches, on forces from r²SCAN", "program": "The DFT code, phono3py 4.13 and FourPhonon 1.3, with our own scripts for the force constants", "known_error": "In our test of r²SCAN near 300 K on 7 crystals with such strongly damped phonons, it was typically a factor of 1.4 from the measured value, and mostly too low."}, "notes": ["The conductivity is a mean over directions, for the perfect lattice as it is at 0 K, whether or not that survives to this temperature.", "The force constants were fitted to the forces in 78 randomly displaced supercells, with Born charges found by perturbation theory with r²SCAN.", "The strongest bonds set the cubic forces' share, which says little of a loosely held atom.", "The carriers' medians are weighted by the heat that each mode carries, and that of the free path needn't be the product of the other two. These medians follow whichever modes still carry the heat, so more scattering can raise them.", "Branches are counted from the lowest at each wavevector.", "The phonons' mesh has 1,445 wavevectors, and a listed mode's share of the heat is that of all its equivalent wavevectors together. The modes nearest Γ also stand for the longer waves that the mesh misses, so their shares, and those of the lowest frequencies, depend on the mesh. The four-phonon rates are sampled at random, so the lifetime and share of a mode that is scattered mostly that way can be far off.", "The grains' walls are taken to scatter every phonon. The values by axis within one grain include tunnelling.", "The crystal is taken as perfectly ordered, and any mixing of its elements on one kind of site, as in a solid solution, would usually lower the conductivity, and greatly if their masses differ widely.", "Wavevectors q are in the reciprocal axes of the conventional cell.", "The remaining notes are on the crystal's structure and ground state.", "r²SCAN puts Cu's and Ag's filled d levels too high, so such a compound's gap is typically 0.6 to 1.1 eV too narrow, and can close."], "caution": "Some of these results are doubtful; see the notes after them.", "values": {"conductivity_W_per_m_K": 23, "conductivity_by_axis_W_per_m_K": {"a": 26, "b": 26, "c": 16}, "isotopically_pure_conductivity_W_per_m_K": 23, "conductivity_in_100_nm_grains_W_per_m_K": 14, "conductivity_by_axis_within_one_100_nm_grain_W_per_m_K": {"a": 16, "b": 16, "c": 9.2}, "frequency_below_which_heat_is_carried_in_100_nm_grains_cm-1": {"50%": 133, "90%": 256}, "percent_of_heat_by_the_lowest_three_branches_in_100_nm_grains": 4, "lattice_thermal_diffusivity_mm2_per_s": 11, "isochoric_heat_capacity_MJ_per_m3_K": 2.11, "heat_carriers": {"median_free_path_nm": 48, "median_speed_km_per_s": 3.6, "median_lifetime_ps": 13, "percent_of_heat_capacity_that_carries_half_the_heat": 4.2}, "frequency_below_which_heat_is_carried_cm-1": {"50%": 114, "90%": 230}, "percent_of_heat_by_frequency_cm-1": {"0 to 50": 16, "50 to 100": 18, "100 to 150": 33, "150 to 200": 15, "200 to 250": 10, "250 to 300": 3, "over 300": 3}, "percent_of_heat_by_branch": {"1": 10, "2": 3, "3": 0, "4": 1, "5": 13, "6": 12, "7 to 24": 60}, "modes_that_carry_the_most_heat": [{"branch": 1, "at": "q = (1/17, 0, 0)", "equivalent_wavevectors": 6, "frequency_cm-1": 10, "speed_km_per_s": 1.6, "lifetime_ps": 1200, "percent_of_heat": 3.5}, {"branch": 1, "at": "q = (1/17, 0, 1/5)", "equivalent_wavevectors": 12, "frequency_cm-1": 21, "speed_km_per_s": 2.6, "lifetime_ps": 270, "percent_of_heat": 3.4}, {"branch": 6, "at": "q = (1/17, 0, 2/5)", "equivalent_wavevectors": 12, "frequency_cm-1": 67, "speed_km_per_s": 5.7, "lifetime_ps": 34, "percent_of_heat": 1.4}, {"branch": 2, "at": "q = (1/17, 0, 0)", "equivalent_wavevectors": 6, "frequency_cm-1": 20, "speed_km_per_s": 2.7, "lifetime_ps": 140, "percent_of_heat": 1.2}, {"branch": 9, "at": "q = (2/17, 1/17, 1/5)", "equivalent_wavevectors": 24, "frequency_cm-1": 133, "speed_km_per_s": 5.8, "lifetime_ps": 15, "percent_of_heat": 1.2}, {"branch": 5, "at": "q = (0, 0, 1/5)", "equivalent_wavevectors": 2, "frequency_cm-1": 34, "speed_km_per_s": 7.0, "lifetime_ps": 96, "percent_of_heat": 1.2}, {"branch": 10, "at": "q = (2/17, 1/17, 2/5)", "equivalent_wavevectors": 24, "frequency_cm-1": 132, "speed_km_per_s": 5.8, "lifetime_ps": 14, "percent_of_heat": 1.1}, {"branch": 1, "at": "q = (1/17, 0, 2/5)", "equivalent_wavevectors": 12, "frequency_cm-1": 25, "speed_km_per_s": 2.6, "lifetime_ps": 110, "percent_of_heat": 1.0}], "heat_capacity_weighted_anharmonic_linewidth_percent_of_frequency": 7.1, "that_linewidth_without_four_phonon_scattering_percent": 0.4, "cubic_forces_at_classical_thermal_displacements_percent_of_harmonic": 15, "four_phonon_percent_of_heat_carrying_phonons_scattering": 18, "tunnelling_percent_of_conductivity": 0}, "structure": {"cell": {"a": 3.348, "c": 14.136}, "sites": [["Ag", "2c", "1/3", "2/3", 0.25], ["Co", "2a", 0, 0, 0], ["S", "4f", "1/3", "2/3", 0.0813]], "relaxed_in": "r²SCAN", "starting_structure": "a calculated one from the Alexandria database"}, "ground_state": {"method": "r²SCAN", "program": "dft", "energy_above_hull_meV_per_atom": 0, "magnetic_order": "none"}, "notes_on_the_results": {"notes": ["The conductivity would be 69% higher without four-phonon scattering, and 1% lower in the relaxation-time approximation. The rise without four-phonon scattering is more than those collisions' share suggests, partly since it rests on modes with little other scattering, which are sampled coarsely.", "Our own correction for the longest sound waves, which phono3py's mesh samples poorly, gives 5% of the conductivity.", "By the fitted force constants, the lowest optical mode at Γ is 28 cm⁻¹, moving the atoms mostly perpendicular to c, with 51% of its kinetic energy on S and 49% on Co; and the lowest mode of the waves that double the cell, at A, is 17 cm⁻¹, moving the atoms mostly perpendicular to c, with 34% of its kinetic energy on Ag, 34% on S and 32% on Co. Under 40 cm⁻¹ the fit can be off by tens of cm⁻¹, and can hide a weak instability. A mode can be low because its atoms are heavy, so these shares needn't show which atom is held most loosely.", "At 300 K its phonons are strongly damped. Heat then also shifts their frequencies, which is left out, and can change the value by a third or more.", "A separate calculation of its harmonic spectrum, by frozen waves, found no imaginary mode at its own wavevectors."]}, "run_times": {"this_property": ["Drawing of randomly displaced supercells: 1 s on 4 vCPUs (AMD EPYC).", "r²SCAN single point, 62 runs: from 8 s (32 atoms, 18 k-points) to 20 s (40 atoms, 20 k-points) on 16 vCPUs (AMD EPYC), summing to 13 min.", "r²SCAN single point, 20 runs: from 14 s (24 atoms, 18 k-points) to 30 s (32 atoms, 15 k-points) on 4 vCPUs (AMD EPYC), summing to 6.4 min.", "r²SCAN DFPT permittivity and Born charges with their ground state (8 atoms, 243 k-points, further k-points of its own for the field's response): 20 s on 16 vCPUs (AMD EPYC).", "phono3py and FourPhonon, phonon Boltzmann transport with three-phonon scattering and randomly sampled four-phonon processes, after a fit of force constants to given forces (8 atoms, 1,445 three-phonon q-points): 4.4 min on 16 vCPUs (AMD EPYC).", "Together these used 5.2 vCPU-hours."]}}